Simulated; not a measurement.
{"formula": "CsBi4Te6", "space_group": "C2/m", "property": "electric field gradients and quadrupole couplings", "method": {"name": "r²SCAN+rVV10", "program": "dft", "known_error": "In our tests on 74 crystals, 83 quadrupole couplings of various elements lay typically 10% from the measured ones, and within 25% four times in five, though small ones can be far off."}, "notes": ["The gradients are for atoms at rest. Vzz is the tensor's principal value of largest size. A coupling is the size of eQVzz/h, for the isotope's tabulated quadrupole moment Q (Stone, IAEA, INDC(NDS)-0833, 2021, and for Bi arXiv:2503.19488). A site's number counts its element's sites in the structure's order. The gradients are calculated with harder PAW data than usual, which can change the gradients at elements other than Bi by about a tenth.", "Spin–orbit coupling is left out, which can move the gradients at and beside Bi and Te. In our tests it moved some heavy elements' by next to nothing, and Bi's in Bi₂Se₃ by over half.", "The remaining notes are on the crystal's structure and ground state.", "Without spin–orbit coupling, the gap in r²SCAN+rVV10 of a compound of Pb, Bi or Po can be far wider than the real one, as it is in PbTe and Bi₂Te₃.", "With spin–orbit coupling a gap in r²SCAN+rVV10 is usually too narrow, so it needn't be nearer the real one than the gap without."], "caution": "Some of these results are doubtful; see the notes after them.", "structure": {"cell": {"a": 52.026, "b": 4.397, "c": 14.53, "beta": 101.23}, "sites": [["Cs", "4i", 0.0542, 0, 0.0111], ["Cs", "4i", 0.3129, 0, 0.9845], ["Bi", "4i", 0.0149, 0, 0.2931], ["Bi", "4i", 0.0404, 0, 0.6387], ["Bi", "4i", 0.1359, 0, 0.2515], ["Bi", "4i", 0.1634, 0, 0.5912], ["Bi", "4i", 0.2646, 0, 0.2431], ["Bi", "4i", 0.2873, 0, 0.5894], ["Bi", "4i", 0.3848, 0, 0.223], ["Bi", "4i", 0.4105, 0, 0.5605], ["Te", "4i", 0.0808, 0, 0.2882], ["Te", "4i", 0.1055, 0, 0.6006], ["Te", "4i", 0.1244, 0, 0.9186], ["Te", "4i", 0.2027, 0, 0.2576], ["Te", "4i", 0.2251, 0, 0.575], ["Te", "4i", 0.2393, 0, 0.8976], ["Te", "4i", 0.3242, 0, 0.2592], ["Te", "4i", 0.346, 0, 0.5721], ["Te", "4i", 0.3775, 0, 0.8881], ["Te", "4i", 0.4418, 0, 0.2182], ["Te", "4i", 0.4665, 0, 0.5345], ["Te", "4i", 0.4922, 0, 0.8523]], "relaxed_in": "r²SCAN+rVV10", "starting_structure": "a measured one from the Crystallography Open Database"}, "values": {"sites": {"Cs1": {"Vzz_1e21_V_per_m2": 5.74, "asymmetry": 0.36, "isotope": "133Cs", "quadrupole_coupling_size_MHz": 0.476, "highest_NQR_line_MHz": 0.101}, "Cs2": {"Vzz_1e21_V_per_m2": 8.66, "asymmetry": 0.83, "isotope": "133Cs", "quadrupole_coupling_size_MHz": 0.719, "highest_NQR_line_MHz": 0.143}, "Bi1": {"Vzz_1e21_V_per_m2": -49.1, "asymmetry": 0.04, "Vzz_axis": "along a", "isotope": "209Bi", "quadrupole_coupling_size_MHz": 501, "highest_NQR_line_MHz": 83.5}, "Bi2": {"Vzz_1e21_V_per_m2": -76.7, "asymmetry": 0.02, "Vzz_axis": "towards a neighbouring Bi", "isotope": "209Bi", "quadrupole_coupling_size_MHz": 783, "highest_NQR_line_MHz": 131}, "Bi3": {"Vzz_1e21_V_per_m2": 15.5, "asymmetry": 0.02, "Vzz_axis": "towards a neighbouring Te", "isotope": "209Bi", "quadrupole_coupling_size_MHz": 158, "highest_NQR_line_MHz": 26.3}, "Bi4": {"Vzz_1e21_V_per_m2": -5.06, "asymmetry": 0.51, "Vzz_axis": "towards a neighbouring Te", "isotope": "209Bi", "quadrupole_coupling_size_MHz": 51.7, "highest_NQR_line_MHz": 8.43}, "Bi5": {"Vzz_1e21_V_per_m2": 18.4, "asymmetry": 0.0, "Vzz_axis": "towards a neighbouring Te", "isotope": "209Bi", "quadrupole_coupling_size_MHz": 188, "highest_NQR_line_MHz": 31.3}, "Bi6": {"Vzz_1e21_V_per_m2": 3.62, "asymmetry": 0.31, "Vzz_axis": "at 48° to its shortest bond (to Te)", "isotope": "209Bi", "quadrupole_coupling_size_MHz": 36.9, "highest_NQR_line_MHz": 6.1}, "Bi7": {"Vzz_1e21_V_per_m2": 6.54, "asymmetry": 0.2, "Vzz_axis": "at 22° to its shortest bond (to Te)", "isotope": "209Bi", "quadrupole_coupling_size_MHz": 66.7, "highest_NQR_line_MHz": 11.1}, "Bi8": {"Vzz_1e21_V_per_m2": -10.9, "asymmetry": 0.27, "Vzz_axis": "along a (towards a neighbouring Te)", "isotope": "209Bi", "quadrupole_coupling_size_MHz": 111, "highest_NQR_line_MHz": 18.4}, "Te1": {"Vzz_1e21_V_per_m2": 16.6, "asymmetry": 0.43}, "Te2": {"Vzz_1e21_V_per_m2": 15.6, "asymmetry": 0.57}, "Te3": {"Vzz_1e21_V_per_m2": -48.8, "asymmetry": 0.16}, "Te4": {"Vzz_1e21_V_per_m2": 2.14, "asymmetry": 0.45}, "Te5": {"Vzz_1e21_V_per_m2": 9.64, "asymmetry": 0.99}, "Te6": {"Vzz_1e21_V_per_m2": -50.9, "asymmetry": 0.2}, "Te7": {"Vzz_1e21_V_per_m2": 9.0, "asymmetry": 0.84}, "Te8": {"Vzz_1e21_V_per_m2": 12.1, "asymmetry": 0.8}, "Te9": {"Vzz_1e21_V_per_m2": -48.0, "asymmetry": 0.2}, "Te10": {"Vzz_1e21_V_per_m2": -12.5, "asymmetry": 0.66}, "Te11": {"Vzz_1e21_V_per_m2": 22.4, "asymmetry": 0.56}, "Te12": {"Vzz_1e21_V_per_m2": -39.3, "asymmetry": 0.18}}}, "ground_state": {"method": "r²SCAN+rVV10", "program": "dft", "energy_above_hull_meV_per_atom": 7, "magnetic_order": "none"}, "notes_on_the_results": {"notes": ["By Löwdin's projections, Bi1's p orbital along the axis of Vzz holds 1.05 electrons, and the two across it 0.84 each on average; Bi2's p orbital along the axis of Vzz holds 1.13 electrons, and the two across it 0.82 each on average; Bi5's p orbital along the axis of Vzz holds 0.84 electrons, and the two across it 0.89 each on average. These counts move charge from anions to cations, so they compare only between sites with like neighbours, and to about 0.03 electron. In our tests such counts followed large changes of a gradient, but not always those of about 10%.", "Where the asymmetry is near 1, Vzz's sign and axis say little."]}, "run_times": {"this_property": ["r²SCAN+rVV10 single point with electric field gradients (44 atoms, 40 k-points, 800 eV cutoff): 11 min on 16 vCPUs (Intel Xeon).", "r²SCAN+rVV10 single point (44 atoms, 40 k-points): 3.4 min on 16 vCPUs (Intel Xeon).", "Together these used 3.7 vCPU-hours."]}}